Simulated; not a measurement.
{"formula": "ScTiZn2", "space_group": "P4/mmm", "property": "orbital make-up of the electronic states", "method": {"name": "r²SCAN, with Löwdin's projections of the states", "program": "our DFT code", "known_error": "In our tests on 61 crystals, our DFT code and VASP agreed within 0.05 eV on a centre and 1 point on a share nine times in ten, but another choice of orbitals often changes a share by 10 to 60% of itself, and typically moves a centre by 0.1 eV, or by 0.3 for an early metal's d and 0.7 for a metal's p."}, "notes": ["Our DFT code projects the states on free atoms' orbitals, made orthogonal by Löwdin's method, and our own script averages over energy, so counts and shares are approximate.", "A shell's centre is the mean energy of the middle 80% of its filled states, over all its element's atoms, and its marks are the means around their 10% and 90% points. Its count includes its share of the bonds, so a formally empty shell has one too.", "In our tests against measurement (in arXiv:1505.05245 and arXiv:2007.11150), r²SCAN put the d states of Zn and Cd 1.6 to 3.2 eV too high.", "Energies are from the Fermi level, and states are counted down to −17 eV. A shell may have gaps between its marks, so its centre is a mean and needn't be a level. Weight in a distant band can pull a mark far out, and the centre too.", "Densities of states are of both spins, and are converged to about 5%, except beside narrow peaks and in dips. Those at the Fermi level are averaged over about 0.1 eV, so beside a steep edge they take in its tail.", "The rest of the states lies in shells that aren't named, such as most elements' outer s, or in no orbital, as between the atoms. Most metals' empty p shells aren't projected on, so their neighbours' counts and shares take in part of that weight.", "The d shell of Sc is wide enough to take in part of the neighbours' states, so its weight in the filled states and at the Fermi level can be too high.", "The remaining notes are on the crystal's structure and ground state.", "r²SCAN can give a metal moments that are too large, or that the real one lacks, and can choose the wrong order."], "caution": "The crystal's structure or ground state is in some doubt; see the notes after the results.", "values": {"filled_shells": {"Sc 3d": {"electrons_per_atom": 2.2, "centre_eV": -1.56, "lower_mark_eV": -4.7, "upper_mark_eV": -0.3}, "Ti 3d": {"electrons_per_atom": 3.2, "centre_eV": -1.3, "lower_mark_eV": -4.2, "upper_mark_eV": -0.3}, "Zn 3d": {"electrons_per_atom": 9.9, "centre_eV": -7.23, "lower_mark_eV": -7.4, "upper_mark_eV": -7.0}}, "states_at_the_fermi_level_per_eV_per_atom": 0.46, "mean_states_per_eV_per_atom_in_ranges_from_the_fermi_level": {"−1.5 to 0 eV": 0.78, "−0.3 to 0 eV": 0.7, "0 to 0.3 eV": 0.4, "0 to 1.5 eV": 0.83}, "shares_at_the_fermi_level_percent": {"Ti 3d": 41, "Sc 3d": 36, "Zn 3d": 1, "the rest": 21}, "states_at_the_fermi_level_per_eV_per_atom_of_its_element": {"Sc 3d": 0.67, "Ti 3d": 0.77, "Zn 3d": 0.01}}, "structure": {"cell": {"a": 3.271, "c": 6.312}, "sites": [["Sc", "1a", 0, 0, 0], ["Ti", "1b", 0, 0, 0.5], ["Zn", "2h", 0.5, 0.5, 0.2683]], "relaxed_in": "r²SCAN", "starting_structure": "a calculated one from the Alexandria database"}, "ground_state": {"method": "r²SCAN", "program": "our DFT code", "energy_above_hull_meV_per_atom": 29, "magnetic_order": "antiferromagnetic"}, "notes_on_the_results": {"notes": ["Within 1.5 eV of the Fermi level the density of states, per eV and atom and averaged over about 0.1 eV, is highest (1.41) at +1.25 eV. Within 1.5 eV of the Fermi level it is lowest (0.39) at +0.15 eV.", "The remaining notes are on the crystal's structure and ground state.", "In its magnetic order, a distortion strains the crystal by up to 0.6%, which is averaged out in the structure that is given."]}, "run_times": {"this_property": ["Our DFT code, r²SCAN single point with density of states (8 atoms, 396 k-points, 2,200-point k-mesh for the density of states, spin-polarised): 19 s on 16 vCPUs (AMD EPYC)."]}}